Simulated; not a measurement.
{"formula": "K6O2S", "space_group": "C2/m", "property": "refractive index and optical absorption", "method": {"name": "r²SCAN+rVV10 by independent particles, moved to HSE06's gap, without excitons, local fields, phonons or spin–orbit coupling", "program": "dft", "known_error": "In our tests on 54 crystals with direct gaps over 1.2 eV, it missed the refractive index measured below the gap by 3% on average, while Abbe numbers were about a quarter too high, and absorption near the edge was often only half the measured."}, "notes": ["The onsets share the error of HSE06's gap. In our tests on 150 semiconductors to which it gave 1 to 4 eV, HSE06 missed the measured gap by 0.3 eV on average, and was up to about 1 eV too narrow in ionic ones."], "caution": "The crystal's structure or ground state is in some doubt; see the notes after the results.", "structure": {"cell": {"a": 13.342, "b": 5.09, "c": 9.389, "beta": 119.94}, "sites": [["K", "4i", 0.0153, 0, 0.676], ["K", "4i", 0.2608, 0, 0.3954], ["K", "4i", 0.3418, 0, 0.8956], ["O", "4i", 0.1773, 0, 0.6031], ["S", "2a", 0, 0, 0]], "relaxed_in": "r²SCAN+rVV10", "starting_structure": "a calculated one from the Alexandria database"}, "values": {"refractive_index_at_long_wavelengths": 1.71, "electronic_permittivity": 2.93, "refractive_index_at_589_nm": 1.93, "refractive_index_at_589_nm_by_polarisation": {"along b": 1.89, "nearly perpendicular to the bc plane": 1.94, "at 7° from c": 1.96}, "birefringence_at_long_wavelengths": 0.018, "birefringence_at_589_nm": 0.069, "abbe_number": null, "onset_of_direct_absorption_at_1_per_μm_eV": 1.98, "onset_above_band_gap_eV": 0.2, "onset_of_direct_absorption_at_10_per_μm_eV": 2.98, "direct_absorption_at_589_nm_per_μm": 2.3, "efficiency_of_an_ideal_solar_cell_0.5_μm_thick_by_direct_absorption_percent": 20.9}, "ground_state": {"method": "r²SCAN+rVV10", "program": "dft", "energy_above_hull_meV_per_atom": 77, "magnetic_order": "none"}, "notes_on_the_results": {"notes": ["Every transition is moved up by 0.88 eV, which makes the least direct gap 1.80 eV, as in HSE06. That is also its band gap, to within 0.02 eV.", "The transition across r²SCAN+rVV10's least direct gap, at Γ, is forbidden or nearly so: its Kane energy 2|p|²/m is under 0.01 eV. No transition at that point up to 3.0 eV higher has a mean Kane energy of 1 eV.", "Some polarisation reaches 1 per μm at 1.91 eV, and at 2.17 eV all of them do, a spread of 0.25 eV. The first polarisation lies along b and the last at 7° from c, 90° apart.", "Up to 9 eV, the mean ε₂, smoothed by 0.1 eV, has 5 peaks, of which the lowest in energy and the most prominent are 1.6 at 3.8 eV, 1.6 at 5.4 eV, 1.8 at 6.7 eV and 2.0 at 7.5 eV.", "Light of 589 nm lies above the direct gap, so the index there is the real part of a complex one, which we haven't tested and which can change fast with the wavelength. The mean index doesn't rise from 656 nm to 486, where it is 1.89 and 1.87, so it has no Abbe number.", "Sunlight (AM1.5G) offers 20.0 mA/cm² above the band gap of 1.79 eV, of which a film 500 nm thick on a mirror, with no reflection at its front, absorbs 15.3. With only the radiative loss of a perfect absorber with that gap, a film's efficiency would be 20.9%.", "The remaining notes are on the crystal's structure and ground state.", "At its size, the gap in r²SCAN+rVV10 is typically 20 to 40% too narrow, by our tests, and can be under half the real one."]}, "run_times": {"this_property": ["HSE06 single point with band energies (9 atoms, 72 k-points, bands at 4 k-points): 19 s on 16 vCPUs (Intel Xeon).", "r²SCAN+rVV10 single point with independent-particle optics (9 atoms, 120 k-points, 60-point k-mesh for the optics, 85 bands, k·p interpolation between the k-points): 64 s on 4 vCPUs (Intel Xeon).", "r²SCAN+rVV10 single point with independent-particle optics (9 atoms, 120 k-points, 1 k-point for the optics, 15 empty bands): 45 s on 4 vCPUs (Intel Xeon).", "Together these used 12 vCPU-minutes."]}}